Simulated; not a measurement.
{"material": "amorphous Ta₅₀Ir₅₀", "nominal_atomic_percent": {"Ir": 50, "Ta": 50}, "how_its_cells_were_made": "The learned potential PET-MAD-S 1.6 cooled 6 melts of about 100 atoms (starting temperature 2700 to 3200 K) at 21 to 25 K/ps, with its pressure corrected to DFT's, to 45% of their starting temperature, and then to 300 K in a few ps. VASP, in r²SCAN at one k-point, without spin, then relaxed each glass's atoms and volume at 0 K. So fast a quench leaves more disorder than a real glass has, and the composition may really crystallise or unmix.", "cell": "Number 1 of 6. One cell's values scatter about the glass's.", "atoms_in_the_cell": {"Ir": 50, "Ta": 50}, "structure": {"method": "A learned potential's quench, relaxed in r²SCAN by VASP.", "cubic_cell_side_angstrom": 11.853, "positions_angstrom": {"Ir": [[9.86, 6.97, 6.93], [6.79, 0.61, 5.5], [4.19, 7.18, 8.68], [4.42, 5.32, 2.13], [6.39, 0.16, 0.98], [11.48, 4.04, 9.65], [11.61, 10.11, 4.96], [5.48, 9.68, 5.5], [9.45, 11.18, 10.36], [6.55, 4.55, 11.62], [2.69, 7.09, 3.78], [9.35, 5.88, 2.55], [2.35, 8.06, 10.3], [7.77, 8.44, 2.65], [1.91, 1.43, 5.46], [10.79, 5.96, 11.8], [8.72, 0.94, 3.51], [1.84, 8.54, 7.77], [1.33, 5.04, 4.64], [4.96, 11.54, 7.35], [7.52, 6.09, 7.4], [3.95, 0.23, 2.03], [7.58, 2.6, 1.34], [0.24, 5.36, 7.19], [2.41, 3.94, 1.14], [11.27, 0.99, 2.03], [7.61, 6.21, 4.62], [1.73, 0.28, 10.18], [8.85, 3.57, 4.64], [11.68, 3.39, 0.49], [4.88, 2.88, 10.04], [6.29, 9.08, 8.08], [10.07, 7.83, 4.25], [0.68, 8.2, 0.37], [11.52, 3.13, 5.76], [9.02, 11.02, 5.66], [3.36, 9.74, 3.11], [5.9, 7.13, 0.63], [10.66, 11.79, 7.97], [10.01, 8.54, 10.92], [6.52, 10.88, 10.22], [9.16, 6.13, 9.56], [5.28, 9.63, 1.4], [11.1, 9.26, 7.45], [10.32, 8.17, 1.69], [9.06, 1.86, 6.6], [4.58, 2.47, 5.91], [2.15, 5.52, 8.98], [2.92, 6.37, 6.46], [9.21, 2.06, 9.26]], "Ta": [[0.34, 9.97, 9.73], [3.16, 7.51, 1.25], [1.33, 11.17, 6.84], [7.89, 9.68, 0.31], [7.3, 4.15, 9.1], [4.74, 4.6, 7.96], [0.38, 6.03, 2.32], [0.82, 8.9, 2.91], [5.43, 7.13, 6.31], [2.51, 10.18, 0.27], [6.48, 6.89, 9.71], [1.39, 5.69, 11.44], [1.91, 1.34, 0.84], [5.42, 7.73, 3.44], [4.17, 5.56, 10.93], [8.34, 6.68, 0.28], [7.92, 11.52, 8.02], [4.35, 0.35, 10.99], [6.22, 1.85, 7.97], [3.33, 2.6, 3.36], [8.03, 8.72, 5.61], [0.49, 7.53, 5.71], [11.28, 1.36, 10.78], [8.99, 0.45, 0.86], [3.42, 10.22, 8.92], [7.14, 1.6, 10.71], [9.84, 3.3, 2.31], [4.79, 2.78, 0.83], [11.61, 7.04, 9.17], [6.92, 4.86, 2.49], [2.32, 3.73, 6.69], [0.24, 2.0, 8.01], [6.79, 3.99, 6.0], [3.18, 1.34, 8.12], [10.56, 5.39, 4.84], [2.27, 3.17, 10.18], [8.79, 8.81, 8.67], [1.42, 11.64, 3.36], [4.88, 8.92, 10.8], [2.97, 9.07, 5.52], [4.42, 5.03, 4.67], [6.81, 10.75, 3.41], [9.8, 10.39, 3.03], [11.26, 10.56, 0.54], [9.23, 3.85, 11.26], [4.08, 0.03, 4.83], [6.03, 1.91, 3.42], [11.02, 0.81, 4.95], [0.72, 2.99, 3.2], [9.74, 4.27, 7.54]]}}, "density": {"method": "The volume that VASP's r²SCAN gave after the learned potential's quench.", "known_error": "Against 31 measured amorphous metals it was 3% high on average, and its root-mean-square error in a change was 9%.", "g_per_cm3": 18.6}, "resistivity": {"method": "Calculated by the Kubo–Greenwood formula, in r²SCAN without spin, by our plane-wave PAW DFT code, at 500 eV on a shifted 3×3×3 mesh. The formula's delta function is broadened to a half-width of 0.1 eV at 1/e of its height. The conductivity is averaged over the axes. The structure is VASP's relaxed one, with no thermal motion, so the temperature enters only by the Fermi function. Spin–orbit coupling, localisation beyond the cell, and a real sample's impurities, voids and surfaces are left out.", "known_error": "It narrowly missed our bar on 93 measured amorphous metals with under 40% of Mn, Fe and Co. It was about 10% low on average, and the root-mean-square error of the logarithm was 26% (32% among films), against 53% for one constant. By a split made afterwards, the 71 that are based on transition metals give 21% against 28%, with 83% of clearly different pairs in the right order, where our bar is 85%. All ten that measure over 300 µΩ cm came out at 0.4 to 0.7 of that. Only one of the 93 held nitrogen, and none was a boride or phosphide of an early transition metal.", "at_300_k_microohm_cm": 221.0, "at_other_broadenings_microohm_cm": {"0.05 eV": 224.0, "0.2 eV": 201.0, "0.4 eV": 180.0}, "notes_on_the_results": {"cautions": ["The ten checked alloys that were calculated at over 200 µΩ cm came out at 0.5 to 1.4 of their measured values, and mostly too low."]}}, "density_of_states": {"method": "Our sums over the same levels, in r²SCAN without spin, by our plane-wave PAW DFT code, each broadened by exp(−x²/s²) with s = 0.15 eV, and counting both spins.", "known_error": "It wasn't checked against measurements. A measured Sommerfeld coefficient is larger than the bare one, by the electrons' coupling to vibrations and spins.", "at_the_fermi_level_per_ev_and_atom": 0.61}, "run_times": ["r²SCAN ground state and Kubo–Greenwood sums in our DFT code (100 atoms): 429 s on 16 vCPUs (AMD EPYC)."]}